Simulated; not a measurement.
{"formula": "KLaSe2", "space_group": "R-3m", "property": "orbital make-up of the electronic states", "method": {"name": "r²SCAN+rVV10, with Löwdin's projections of the states", "program": "our DFT code", "known_error": "In our tests on 61 crystals, our DFT code and VASP agreed within 0.05 eV on a centre and 1 point on a share nine times in ten, but another choice of orbitals often changes a share by 10 to 60% of itself, and typically moves a centre by 0.1 eV, or by 0.3 for an early metal's d and 0.7 for a metal's p."}, "notes": ["Our DFT code projects the states on free atoms' orbitals, made orthogonal by Löwdin's method, and our own script averages over energy, so counts and shares are approximate.", "A shell's centre is the mean energy of the middle 80% of its filled states, over all its element's atoms, and its marks are the means around their 10% and 90% points. Its count includes its share of the bonds, so a formally empty shell has one too.", "Energies are from the valence-band top, and states are counted down to −12 eV, or −17 for K 3p, La 5d and Se 4p. A shell may have gaps between its marks, so its centre is a mean and needn't be a level. Weight in a distant band can pull a mark far out, and the centre too.", "The shares of the highest filled and the lowest empty state are means over any states that are degenerate with them. Those within 0.3 eV can differ, since a flatter band nearby can outweigh that state.", "The rest of the states lies in shells that aren't named, such as most elements' outer s, or in no orbital, as between the atoms. Most metals' empty p shells aren't projected on, so their neighbours' counts and shares take in part of that weight.", "The d shell of La is wide enough to take in part of the neighbours' states, so its weight in the filled states can be too high.", "The f shell of La is empty in the free atom, so its count is mixed in from other states, and its weight in the filled states depends much on the projection.", "r²SCAN puts the empty f levels of La too low, so their share of the lowest empty states can be too high.", "These states are calculated without spin–orbit coupling, which would split Se 4p.", "The remaining notes are on the crystal's structure and ground state.", "The gap in r²SCAN+rVV10 is typically 20 to 30% too narrow, by our tests."], "values": {"filled_shells": {"K 3p": {"electrons_per_atom": 6.0, "centre_eV": -12.74, "lower_mark_eV": -12.8, "upper_mark_eV": -12.6}, "La 5d": {"electrons_per_atom": 1.7, "centre_eV": null, "lower_mark_eV": null, "upper_mark_eV": -0.8}, "La 4f": {"electrons_per_atom": 0.2, "centre_eV": -0.58, "lower_mark_eV": -3.0, "upper_mark_eV": -0.2}, "Se 4p": {"electrons_per_atom": 4.9, "centre_eV": -1.04, "lower_mark_eV": -1.9, "upper_mark_eV": -0.3}}, "shares_within_0.3_eV_of_the_valence_band_top_percent": {"Se 4p": 90, "La 4f": 5, "La 5d": 2, "the rest": 3}, "shares_within_0.3_eV_of_the_conduction_band_bottom_percent": {"La 5d": 73, "Se 4p": 8, "La 4f": 5, "the rest": 14}, "shares_of_the_highest_filled_state_percent": {"Se 4p": 90, "La 4f": 8, "the rest": 2}, "shares_of_the_lowest_empty_state_percent": {"La 5d": 78, "Se 4p": 7, "the rest": 15}}, "structure": {"cell": {"a": 4.417, "c": 22.6}, "sites": [["K", "3a", 0, 0, 0], ["La", "3b", 0, 0, 0.5], ["Se", "6c", 0, 0, 0.2386]], "relaxed_in": "r²SCAN+rVV10", "starting_structure": "a calculated one, made by putting other elements into a structure from the Materials Project or the Crystallography Open Database and relaxing it with the learned potential PET-OMat"}, "ground_state": {"method": "r²SCAN+rVV10", "program": "our DFT code", "energy_above_hull_meV_per_atom": 0, "magnetic_order": "none"}, "notes_on_the_results": {"notes": ["Part of La 5d lies far down, among the s bands, which pull its lower mark down to −10.1 eV, and can pull its centre too, which comes out at −2.15 eV, so neither is given as a value.", "The highest energy at which K 3p holds most of the states is −12.63 eV, and the next band begins 1.15 eV above that."]}, "run_times": {"this_property": ["Our DFT code, r²SCAN+rVV10 single point with density of states (4 atoms, 7×7×7 k-mesh, 15×15×15 k-mesh for the density of states): 10 s on 16 vCPUs (AMD EPYC)."]}}